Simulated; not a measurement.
{"formula": "Ag7TaS6", "space_group": "Pc", "property": "point defect", "of": {"defect": "Fe on Ta's site"}, "method": {"name": "DD-RSH-CAM supercell at one k-point, with the atoms held where r²SCAN left them after a search in PBEsol, and corrected for its size", "program": "VASP 6.6.1, with our DFT code for the band gap and the permittivities, and pydefect 0.10.1 for the correction", "known_error": "Only four levels of V to Ni in semiconductors were checked, which were 0.5 eV from measured ones on average and up to 1.2."}, "notes": ["Where Fe has a partly filled d or f shell, its levels are less sure, since its structures and spins come from semilocal functionals, and a hybrid too can misplace such a shell.", "Only the nearest neighbours are listed, so longer bonds may be left out.", "The remaining notes are on the crystal's structure and ground state.", "r²SCAN puts Cu's and Ag's filled d levels too high, so such a compound's gap is typically 0.6 to 1.1 eV too narrow, and can close."], "caution": "Some of these results are doubtful; see the notes after them.", "values": {"host_band_gap_eV": 1.97, "stable_charges": [0, -1, -2], "transition_levels": [{"charges": "0/-1", "above_valence_band_eV": 0.23, "below_conduction_band_eV": 1.73}, {"charges": "-1/-2", "above_valence_band_eV": 0.72, "below_conduction_band_eV": 1.25}]}, "structure": {"cell": {"a": 7.75, "b": 7.264, "c": 13.249, "beta": 126.58}, "sites": [["Ag", "2a", 0, 0.0147, 0], ["Ag", "2a", 0.0302, 0.4277, 0.9606], ["Ag", "2a", 0.2802, 0.4695, 0.7588], ["Ag", "2a", 0.4436, 0.1406, 0.9361], ["Ag", "2a", 0.6183, 0.2134, 0.7972], ["Ag", "2a", 0.8293, 0.344, 0.5662], ["Ag", "2a", 0.9599, 0.0347, 0.1987], ["Ta", "2a", 0.5727, 0.2479, 0.2615], ["S", "2a", 0.4624, 0.2341, 0.3892], ["S", "2a", 0.4212, 0.0115, 0.1198], ["S", "2a", 0.443, 0.4931, 0.6381], ["S", "2a", 0.8188, 0.273, 0.0325], ["S", "2a", 0.9391, 0.2471, 0.3629], ["S", "2a", 1.0669, 0.2691, 0.7964]], "relaxed_in": "r²SCAN", "starting_structure": "a measured one from the Crystallography Open Database"}, "ground_state": {"method": "r²SCAN", "program": "our DFT code", "energy_above_hull_meV_per_atom": 8, "magnetic_order": "none"}, "notes_on_the_results": {"notes": ["Charges from +1 to −3 were calculated, in a supercell of 56 atoms whose images lie 10.6 Å apart. There, at one mean-value k-point, away from Γ, VASP relaxed 29 defect structures with PBEsol, and then, with r²SCAN, the best at each charge that the defect held. A relaxation stops, often at its first step in the second functional, once it is predicted to gain under 4 meV more in the first or 8 meV in the second, and that gain is counted. One that runs out of steps may have up to 50 meV left. The size correction (after Kumagai and Oba) uses a static permittivity taken as 12.2 to 17.5 by axis. In our DFT code's perturbation theory with r²SCAN a polar vibration is too near zero in frequency to fix the permittivity, and that vibration is taken as real and very soft.", "VASP then ran DD-RSH-CAM on four of the defect's structures and on the perfect cell, with the atoms held. Those are the states that were stable in r²SCAN or might become so, with any other spin that lay lowest in PBEsol but that neither of the two could hold, and the hybrid hasn't tested any other charge. The valence-band top is the perfect cell's highest level, moved by r²SCAN's step from its k-point to the true top, and the gap of 2.0 eV is DD-RSH-CAM's by our DFT code. These values leave out spin–orbit coupling, which hardly changes the ground state's gap. DD-RSH-CAM's share of exact exchange falls from 100% at short range to 13% at long range, which is the inverse of the crystal's electronic permittivity, and is half way between at 0.4 Å. Where a band edge is made of d levels whose shell isn't full, DD-RSH-CAM's gap can be far too wide: by 1 to 3 eV in the monoxides from MnO to NiO (Liu et al., 2020, J. Phys.: Condens. Matter 32, 015502). In our tests it is 0.7 eV too wide in TiO₂, whose shell is empty, and in LiCoO₂, whose cobalt has no moment, it is 6.5 eV where HSE06 gives 4.2.", "As the Fermi level rises through the gap, the defect's charge goes from 0 to −1, then −2. (0/−1) lies 0.23 eV above the valence-band top and 1.73 eV below the conduction-band bottom. (−1/−2) lies 0.72 eV above the valence-band top and 1.25 eV below the conduction-band bottom. No positive state was found to be stable in the gap (though the crossing (+1/0) lies only 0.30 eV inside the valence band).", "Counting from the valence-band top, the study from r²SCAN's energies, in HSE06's gap of 1.7 eV, has (+1/0) at 0.37 eV; (0/−1) at 0.63 eV; (−1/−2) at 1.04 eV. That puts (+1/0) 1.32 eV, (0/−1) 1.06 eV and (−1/−2) 0.65 eV below HSE06's conduction-band bottom.", "At a charge of −2, with five unpaired electrons and 89% of the atoms' spin on one Fe, it has 4 S at 2.28 Å, where Ta had 4 S at 2.30 Å, and one Ag atom has moved 0.9 Å towards the defect's site. At a charge of −1, with four unpaired electrons and 88% of the atoms' spin on one Fe, it has 4 S at 2.25 Å, where Ta had 4 S at 2.30 Å. At a charge of 0, with three unpaired electrons and 80% of the atoms' spin on one Fe, it has 4 S at 2.20 Å, where Ta had 4 S at 2.30 Å.", "At a charge of +1, DD-RSH-CAM leaves a force of 2.0 eV/Å, net of any in the perfect cell, on an atom of a localised state that misses being stable by 0.30 eV, so that state might gain up to some tenths of an eV by relaxing.", "The remaining notes are on the crystal's structure and ground state.", "The crystal's relaxation moved far from the starting structure.", "Learned potentials relaxed some other structures of this formula and put them higher, and DFT didn't calculate them, so one may still be lower."]}, "run_times": {"this_property": ["Our DFT code, r²SCAN DFPT permittivity and Born charges with their ground state (28 atoms, 36 k-points, further k-points of its own for the field's response): 4.1 min on 16 vCPUs (AMD EPYC).", "Our DFT code, RPA@r²SCAN dielectric matrix at one q-point with its ground state (28 atoms, 2 k-points, 2,499 empty bands, 100 eV screening cutoff): 3.4 min on 16 vCPUs (Intel Xeon).", "Our DFT code, DD-RSH-CAM single point (28 atoms, 24 k-points): 9.8 min on 32 vCPUs (Intel Xeon).", "Our DFT code, DD-RSH-CAM's screened stand-in single point with band energies (28 atoms, 24 k-points, bands at 3 k-points): 9.2 min on 32 vCPUs (AMD EPYC).", "Our DFT code, r²SCAN single point (28 atoms, 18 k-points): 32 s on 4 vCPUs (AMD EPYC).", "Our DFT code, HSE06 single point with band energies (28 atoms, 24 k-points, bands at 3 k-points): 7.0 min on 32 vCPUs (AMD EPYC).", "Our DFT code, r²SCAN single point with band energies (28 atoms, 32 k-points, bands at 4 k-points): 16 s on 16 vCPUs (AMD EPYC).", "Our DFT code, r²SCAN DFPT Γ-point phonons, permittivity and Born charges with their ground state (28 atoms, 36 k-points, further k-points of its own for the field's response): 8.7 min on 16 vCPUs (AMD EPYC).", "Our DFT code, r²SCAN DFPT Γ-point phonons with their ground state (28 atoms, 150 k-points): 22 min on 16 vCPUs (AMD EPYC).", "pydefect, finite-size charge corrections, 31 runs: 1 to 4 s each on 4 vCPUs (AMD EPYC), summing to 75 s.", "Its runs, timed or not, include those on the perfect crystal, and the semilocal search for the defect's structures."]}}